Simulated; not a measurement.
{"formula": "KTlO", "space_group": "C2/m", "property": "large polarons", "method": {"name": "r²SCAN, by Fröhlich's model and Feynman's solution of it, from the band masses, the Born charges and the vibrations at Γ", "program": "our DFT code", "known_error": "In our tests on six simple semiconductors and halides, the electrons' coupling lay within 20% of the value that follows from measurements in five (listed by Devreese, arXiv:cond-mat/0004497) and was half of it in CuCl (whose measured phonon we took from memory), and holes, edges of d or f bands and compounds of Pb, Bi or Po weren't tested."}, "notes": ["Spin–orbit coupling is left out. Where an edge is made of the levels of Tl, other than s levels, it can change that carrier's mass severalfold, and the other values change with the mass.", "Masses are in electron masses, at the polar phonons' energy from each band edge, and α is the Fröhlich coupling. The model leaves out short-range forces, which can trap a carrier whatever its α.", "Here k is in the reciprocal vectors of the cell that is given.", "The remaining notes are on the crystal's structure and ground state.", "The gap in r²SCAN is typically 20 to 30% too narrow, by our tests."], "caution": "Some of these results are doubtful; see the notes after them.", "structure": {"cell": {"a": 12.985, "b": 3.622, "c": 6.254, "beta": 106.86}, "sites": [["K", "4i", 0.1299, 0, 0.3473], ["Tl", "4i", 0.3621, 0, 0.1519], ["O", "4i", 0.2503, 0, 0.7837]], "relaxed_in": "r²SCAN", "starting_structure": "a measured one from the Crystallography Open Database"}, "values": {"electron_frohlich_coupling": 1.33, "electron_polaron_binding_meV": 55, "electron_polaron_mass_m_e": 0.53, "hole_frohlich_coupling": 2.7, "hole_polaron_binding_meV": 113, "hole_polaron_mass_m_e": 2.9, "mean_longitudinal_polar_phonon_meV": 40}, "ground_state": {"method": "r²SCAN", "program": "our DFT code", "energy_above_hull_meV_per_atom": 0, "magnetic_order": "none"}, "repeats": [{"of": "large polarons", "report": ["Large polarons: repeated with the electronic permittivity and Born charges from finite fields in VASP with r²SCAN, and the bands from VASP, at its own edges.", "ε∞ is 4.62 and ε₀ is 9.53, and 1/ε∞ − 1/ε₀, as a mean over directions, is 0.110. The longitudinal polar modes that screen most lie between 29 and 54 meV.", "Electrons, at a point near k = (0.77, 0, 0.33): the conductivity mass is 0.42, and α uses ⟨√m⟩² = 0.42. With a mean phonon of 41 meV, α is 1.33 and the length √(ħ/2mω) is 14.9 Å. The polaron is bound by 54.9 meV, and its mass is 0.53.", "Holes, at a point near k = (0, 0.35, 0): the conductivity mass is 1.6, and α uses ⟨√m⟩² = 1.7. With a mean phonon of 40 meV, α is 2.70 and the length √(ħ/2mω) is 7.4 Å. The polaron is bound by 113 meV, and its mass is 2.9. By direction and band, the masses run from about 0.92 to 2.9 or more, so one mass stands for them only roughly."]}], "notes_on_the_results": {"notes": ["ε∞ is 4.62 and ε₀ is 9.56, and 1/ε∞ − 1/ε₀, as a mean over directions, is 0.110. The longitudinal polar modes that screen most lie between 29 and 54 meV.", "Electrons, at a point near k = (0.77, 0, 0.33): the conductivity mass is 0.42, and α uses ⟨√m⟩² = 0.42. Summed over the polar modes, α is 1.33, and with a mean phonon of 40 meV the length √(ħ/2mω) is 15.0 Å. The polaron is bound by 54.7 meV, and its mass is 0.53.", "Holes, at a point near k = (0, 0.35, 0): the conductivity mass is 1.6, and α uses ⟨√m⟩² = 1.7. Summed over the polar modes, α is 2.70, and with a mean phonon of 40 meV the length √(ħ/2mω) is 7.4 Å. The polaron is bound by 113 meV, and its mass is 2.9. By direction and band, the masses run from about 0.91 to 2.9 or more, so one mass stands for them only roughly.", "With so narrow a calculated gap, ε∞ and a light band's mass can be far off, and the polarons' values with them."]}, "run_times": {"this_property": ["Our DFT code, r²SCAN DFPT Γ-point phonons, permittivity and Born charges with their ground state (6 atoms, 120 k-points, further k-points of its own for the field's response): 19 s on 16 vCPUs (AMD EPYC).", "Our DFT code, r²SCAN single point with band energies, 7 runs (6 atoms, 80 k-points): from 5 s (bands at 1 k-point) to 15 s (bands at 197 k-points) on 4 vCPUs (AMD EPYC), summing to 59 s.", "Together these used 9.0 vCPU-minutes."]}}